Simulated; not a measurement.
{"formula": "WS2", "space_group": "P6_3/mmc", "property": "a dopant's or impurity's charge states, levels and formation energy", "of": {"defect": "Y on W's site"}, "series": ["Guests on W's site in WS2 (P6_3/mmc)", "Y on W's site in different crystals"], "results": {"r²SCAN+rVV10": {"method": {"name": "r²SCAN+rVV10 supercell at one k-point, searched from several starting structures in PBEsol, corrected for its size, and set against HSE06's band edges, with the energies of the states that are stable or nearly so from a larger supercell of 114 atoms at four k-points", "program": "VASP 6.6.1 for the supercells and the alignment of the band edges, and our DFT code for the host's permittivities, gap in HSE06 and competing phases, with our own scripts for the search, the relaxations and the size correction", "known_error": "As it's run here, 23 levels of single acceptors were 0.20 eV from measured ones on average, or 48% of their mean depth, and mostly too deep. It gave no value for 1 more, which may be the harder ones. The tests of the method as it's run here weren't blind: the calculation, and our rules for which values count, were refined after results on those cases had been seen, though nothing was fitted to them. With earlier builds and no larger supercell, a blind test missed our pass mark on 15 acceptors, whose depths were 0.20 eV from measured ones on average (75% of the mean depth), and mostly too large. Formation energies were checked only for 8 interstitial 3d metals in Si, and were 0.43 eV (16%) from measured ones on average, and mostly too low.", "formation_energies": "They are VASP's, all shifted by under 0.01 eV, which is our DFT code's difference from it on single points at a charge of −1, each with its own elements. That is because VASP's PAW files here are lighter."}, "values": {"host_band_gap_in_HSE06_eV": 1.58, "stable_charges": [0, -1, -2, -3], "transition_levels": [{"charges": "0/-1", "rests_on": "a hydrogen-like model with r²SCAN's band mass", "above_valence_band_eV": 0.09, "below_conduction_band_eV": 1.49, "kind": "shallow acceptor"}, {"charges": "-1/-2", "above_valence_band_eV": 0.84, "below_conduction_band_eV": 0.74}, {"charges": "-2/-3", "above_valence_band_eV": 1.32, "below_conduction_band_eV": 0.26}], "formation_energy_with_fermi_level_at_valence_band_top_eV": {"0": 4.0, "-1": 4.09, "-2": 4.93, "-3": 6.25}, "formation_energy_with_fermi_level_in_mid_gap_eV": 3.3, "growth_for_these_energies": {"favours_the_defect": "most", "chemical_potentials_from_elements_at_0_K_eV": {"Y": -6.14, "W": -2.74}, "in_equilibrium_with": ["elemental S", "solid Y₁₀S₁₉ (structure from our own calculations)"]}, "unpaired_electrons": {"-1": null, "-2": 1, "-3": 0}}, "bader_charges": {"method": "Bader's partition of r²SCAN+rVV10's density in our DFT code, on VASP's structures and spins, in units of e. They are usually much smaller than formal charges.", "by_the_cell's_charge": {"−1": {"guest": 1.72, "atom_that_it_replaces": 1.46, "nearest_neighbours": [{"element": "S", "count": 6, "mean_charge": -0.84, "in_the_perfect_crystal": -0.73}]}, "−2": {"guest": 1.7, "atom_that_it_replaces": 1.46, "nearest_neighbours": [{"element": "S", "count": 6, "mean_charge": -0.87, "in_the_perfect_crystal": -0.73}]}, "−3": {"guest": 1.67, "atom_that_it_replaces": 1.46, "nearest_neighbours": [{"element": "S", "count": 6, "mean_charge": -0.9, "in_the_perfect_crystal": -0.73}]}}}, "second_code": {"method": "Our DFT code repeated the stable states in r²SCAN+rVV10 as single points on VASP's structures and spins, with its own PAW files and its own energies of the elements. It then searched each for a lower electronic state, with the spin free and the atoms held. The structures, the band edges, any change in a larger supercell and any hydrogen-like estimate are taken from the first calculation, so those aren't checked.", "levels_above_valence_band": {"(−1/−2)": {"VASP_eV": 0.84, "dft_eV": 0.82, "difference_as_percent_of_the_gap": -1.0}, "(−2/−3)": {"VASP_eV": 1.32, "dft_eV": 1.3, "difference_as_percent_of_the_gap": -1.2}}, "formation_energy_from_the_elements_in_mid_gap": {"VASP_eV": -0.09, "dft_eV": -0.09}, "search_by_charge": {"−1": "It found no state more than 0.05 eV lower.", "−2": "It found no state more than 0.05 eV lower.", "−3": "It found no state more than 0.05 eV lower."}}, "g0w0": {"method": "Our DFT code ran G₀W₀ from r²SCAN, without spin–orbit coupling, on the host's own cell, with a k-mesh of 5×5×2, and on the defect's closed shells, with the supercell's 54 sites and one k-point. A closed shell's quasiparticle gives the level with the atoms held, and our own code corrects that for the cell's size, taking its charge as a point. It also adds the change that treating the layers as dielectric slabs makes to r²SCAN+rVV10's level in that cell. VASP's energy of the relaxation that follows is added where an electron leaves, and subtracted where one arrives. A level that takes several electrons at once is the mean of its steps. These levels weren't converged in the cell's size or checked against measurements, and a d or f level can depend strongly on the functional from which G₀W₀ starts.", "host's_gap_eV": 1.58, "levels": {"(−1/−2)": {"r²SCAN+rVV10's_level_as_percent_of_HSE06's_gap": 53, "G₀W₀'s_level_above_its_valence_band_eV": 0.82, "as_percent_of_its_gap": 52, "steps": [{"from_charge": -1, "to_charge": -2, "G₀W₀'s_level_with_the_atoms_held_eV": 0.76, "r²SCAN+rVV10's_relaxation_energy_eV": 0.03, "change_in_a_larger_supercell_eV": 0.09}]}, "(−2/−3)": {"r²SCAN+rVV10's_level_as_percent_of_HSE06's_gap": 83, "doubt": "Our DFT code warned of this quasiparticle, or it mixes several of r²SCAN's orbitals.", "G₀W₀'s_level_above_its_valence_band_eV": 1.42, "as_percent_of_its_gap": 90, "steps": [{"from_charge": -3, "to_charge": -2, "G₀W₀'s_level_with_the_atoms_held_eV": 1.35, "r²SCAN+rVV10's_relaxation_energy_eV": 0.01, "change_in_a_larger_supercell_eV": 0.05}]}}}}, "HSE06": {"method": {"name": "HSE06 supercell at one k-point, with the atoms relaxed from where r²SCAN+rVV10 left them after a search in PBEsol, and corrected for its size, with r²SCAN+rVV10's changes of energy in a larger supercell of 114 atoms at four k-points", "program": "Our DFT code, after the semilocal runs in VASP 6.6.1, with our own scripts for the search, the relaxations and the size correction", "known_error": "As it's run here, 22 levels of single acceptors were 0.12 eV from measured ones on average, or 29% of their mean depth. It gave no value for 2 more, which may be the harder ones. The tests of the method as it's run here weren't blind: the calculation, and our rules for which values count, were refined after results on those cases had been seen, though nothing was fitted to them."}, "values": {"host_band_gap_eV": 1.59, "stable_charges": [0, -1, -2, -3], "transition_levels": [{"charges": "0/-1", "rests_on": "a hydrogen-like model with r²SCAN's band mass", "above_valence_band_eV": 0.09, "below_conduction_band_eV": 1.5, "kind": "shallow acceptor"}, {"charges": "-1/-2", "above_valence_band_eV": 0.71, "below_conduction_band_eV": 0.88}, {"charges": "-2/-3", "above_valence_band_eV": 1.19, "below_conduction_band_eV": 0.4}]}}, "DD-RSH-CAM": {"method": {"name": "DD-RSH-CAM supercell at one k-point, with the atoms relaxed from where r²SCAN+rVV10 left them after a search in PBEsol, and corrected for its size, with r²SCAN+rVV10's changes of energy in a larger supercell of 114 atoms at four k-points", "program": "Our DFT code, after the semilocal runs in VASP 6.6.1, with our own scripts for the search, the relaxations and the size correction", "known_error": "As it's run here, 20 levels of single acceptors were 0.53 eV from measured ones on average, or 122% of their mean depth, and mostly too deep. We count that as a miss. It gave no value for 4 more, which may be the harder ones. The tests of the method as it's run here weren't blind: the calculation, and our rules for which values count, were refined after results on those cases had been seen, though nothing was fitted to them."}, "values": {"host_band_gap_eV": 1.62, "stable_charges": [0, -1, -2, -3], "transition_levels": [{"charges": "0/-1", "rests_on": "a hydrogen-like model with r²SCAN's band mass", "above_valence_band_eV": 0.09, "below_conduction_band_eV": 1.52, "kind": "shallow acceptor"}, {"charges": "-1/-2", "above_valence_band_eV": 0.75, "below_conduction_band_eV": 0.87}, {"charges": "-2/-3", "above_valence_band_eV": 1.25, "below_conduction_band_eV": 0.37}]}}}, "agreement": "The functionals r²SCAN+rVV10, HSE06 and DD-RSH-CAM agree that this defect can turn negative (an acceptor level), and that it is stable at a charge of 0, −1, −2 and −3. A level counts here however deep it is, and needn't dope the crystal. Of the levels that can be compared, (−2/−3) differs most: r²SCAN+rVV10, HSE06 and DD-RSH-CAM put it 84%, 75% and 77% of the way up their gaps, and differ by 9% of the gap. These results aren't independent: the hybrids start from r²SCAN+rVV10's structures and spins, or from each other's, and try no other charge, and r²SCAN+rVV10 takes HSE06's band edges.", "formation_energy_from_the_elements_in_mid_gap": {"about": "The guest comes from its element at 0 K, and any atom that it replaces returns to its own, so no compound limits their chemical potentials. The Fermi level is in the middle of HSE06's gap, and each method has its own lowest charge there. The elements have r²SCAN's structures and magnetic orders in each method, but for weak moments and moves worth under 0.05 eV, and any change that r²SCAN found in a larger supercell is added in each. Unless it's noted otherwise, the r²SCAN and rev-vdW-DF2 values are VASP's, shifted by our DFT code's difference from it on single points in r²SCAN. The HSE06 value comes from the same code and supercells as its levels, with no dispersion forces. The rev-vdW-DF2 value comes from single points in VASP on r²SCAN's structures and spins, at each charge within 0.5 eV of the lowest in r²SCAN. HSE06's and rev-vdW-DF2's formation energies haven't been checked against measurements. The charge in mid-gap is −1 in r²SCAN+rVV10, −2 in HSE06, −1 in rev-vdW-DF2. HSE06's value rests on elemental W and Y, and a hybrid is poorly suited to a metal with partly filled d bands.", "r²SCAN+rVV10": {"program": "VASP, shifted towards our DFT code", "charge": -1, "energy_eV": -0.09}, "HSE06": {"program": "our DFT code", "charge": -2, "energy_eV": -0.01, "by_charge_with_fermi_level_at_valence_band_top_eV": {"−1": 0.88, "−2": 1.58, "−3": 2.77}}, "rev-vdW-DF2": {"program": "VASP, shifted towards our DFT code", "charge": -1, "energy_eV": -0.02}, "agreement": {"on_the_sign": "too near zero to tell", "spread_eV": 0.08}}, "explaining_quantities": {"about": "These are for the first supercell, and the charges that came out stable, except those whose energy is only an estimate. Each functional relaxes from the last one's structure, and stops once it's predicted to gain under 8 meV more (16 in r²SCAN, after its first step), so distances may be a few hundredths of an Å off its own minimum, or still the last one's. One k-point can split bonds that should be equal, by as much as 6% for a soft centre in a narrow gap, and so a splitting of that size doesn't show a real distortion. A guest's move off its site may be false too. Orbitals are Kohn–Sham ones at the supercell's one k-point, which misses the band edges, and count from that functional's own valence-band top with no correction for the cell's charge, so they aren't transition levels. The nearest atoms needn't all be bonded.", "host_band_edges_on_r²SCAN+rVV10's_structure_with_the_mean_potentials_aligned": {"r²SCAN+rVV10": {"valence_band_top_eV": 0.0, "conduction_band_bottom_eV": 1.15}, "HSE06": {"valence_band_top_eV": -0.25, "conduction_band_bottom_eV": 1.33}}, "host_static_permittivity_in_r²SCAN_principal_values": [5.4, 13.3, 13.3], "r²SCAN+rVV10": {"moments_and_shares": "within VASP's atomic spheres", "nearest_atoms_of_the_replaced_atom_Å": {"S": [2.4, 2.4, 2.41, 2.41, 2.41, 2.41]}, "by_charge": {"-1": {"is_settled": false, "no_atom_moved_in_this_functional": true, "nearest_atoms_Å": {"S": [2.56, 2.56, 2.58, 2.58, 2.58, 2.58]}, "guest_off_its_site_Å": 0.02, "largest_move_of_a_host_atom_Å": 0.19, "the_cell's_moment_μB": 0, "highest_filled_orbital": {"eV": -0.05, "percent_on_the_guest": 7}, "lowest_empty_orbital": {"eV": 0.36, "percent_on_the_guest": 9}}, "-2": {"no_atom_moved_in_this_functional": true, "nearest_atoms_Å": {"S": [2.56, 2.56, 2.58, 2.58, 2.58, 2.58]}, "guest_off_its_site_Å": 0.01, "largest_move_of_a_host_atom_Å": 0.19, "the_cell's_moment_μB": 1, "moment_on_the_guest_μB": 0.08, "highest_filled_orbital": {"eV": 0.54, "percent_on_the_guest": 9}, "lowest_empty_orbital": {"eV": 0.76, "percent_on_the_guest": 10}}, "-3": {"no_atom_moved_in_this_functional": true, "nearest_atoms_Å": {"S": [2.57, 2.57, 2.58, 2.58, 2.58, 2.58], "W": [3.21]}, "guest_off_its_site_Å": 0.01, "largest_move_of_a_host_atom_Å": 0.18, "the_cell's_moment_μB": 0, "highest_filled_orbital": {"eV": 0.9, "percent_on_the_guest": 9}, "lowest_empty_orbital": {"eV": 1.4, "percent_on_the_guest": 0}}}}, "HSE06": {"moments_and_shares": "Hirshfeld's and Voronoi's, in our DFT code", "nearest_atoms_of_the_replaced_atom_Å": {"S": [2.39, 2.39, 2.4, 2.4, 2.4, 2.4]}, "by_charge": {"-1": {"no_atom_moved_in_this_functional": true, "nearest_atoms_Å": {"S": [2.56, 2.56, 2.57, 2.57, 2.57, 2.57]}, "guest_off_its_site_Å": 0.02, "largest_move_of_a_host_atom_Å": 0.19, "the_cell's_moment_μB": 0, "highest_filled_orbital": {"eV": -0.13, "percent_on_the_guest": 6}, "lowest_empty_orbital": {"eV": 0.67, "percent_on_the_guest": 8}}, "-2": {"no_atom_moved_in_this_functional": true, "nearest_atoms_Å": {"S": [2.56, 2.56, 2.57, 2.57, 2.57, 2.58]}, "guest_off_its_site_Å": 0.01, "largest_move_of_a_host_atom_Å": 0.19, "the_cell's_moment_μB": 1, "moment_on_the_guest_μB": 0.09, "highest_filled_orbital": {"eV": 0.54, "percent_on_the_guest": 8}, "lowest_empty_orbital": {"eV": 1.13, "percent_on_the_guest": 8}}, "-3": {"nearest_atoms_Å": {"S": [2.56, 2.56, 2.57, 2.57, 2.58, 2.58]}, "guest_off_its_site_Å": 0.01, "largest_move_of_a_host_atom_Å": 0.18, "the_cell's_moment_μB": 0, "highest_filled_orbital": {"eV": 0.96, "percent_on_the_guest": 8}, "lowest_empty_orbital": {"eV": 1.77, "percent_on_the_guest": 0}}}}, "DD-RSH-CAM": {"moments_and_shares": "Hirshfeld's and Voronoi's, in our DFT code", "nearest_atoms_of_the_replaced_atom_Å": {"S": [2.39, 2.39, 2.4, 2.4, 2.4, 2.4]}, "by_charge": {"-1": {"nearest_atoms_Å": {"S": [2.56, 2.56, 2.57, 2.57, 2.58, 2.58]}, "guest_off_its_site_Å": 0.02, "largest_move_of_a_host_atom_Å": 0.2, "the_cell's_moment_μB": 0, "highest_filled_orbital": {"eV": -0.09, "percent_on_the_guest": 6}, "lowest_empty_orbital": {"eV": 0.75, "percent_on_the_guest": 8}}, "-2": {"no_atom_moved_in_this_functional": true, "nearest_atoms_Å": {"S": [2.56, 2.56, 2.57, 2.57, 2.57, 2.57]}, "guest_off_its_site_Å": 0.01, "largest_move_of_a_host_atom_Å": 0.19, "the_cell's_moment_μB": 1, "moment_on_the_guest_μB": 0.09, "highest_filled_orbital": {"eV": 0.55, "percent_on_the_guest": 8}, "lowest_empty_orbital": {"eV": 1.19, "percent_on_the_guest": 8}}, "-3": {"nearest_atoms_Å": {"S": [2.56, 2.56, 2.57, 2.58, 2.58, 2.58]}, "guest_off_its_site_Å": 0.01, "largest_move_of_a_host_atom_Å": 0.18, "the_cell's_moment_μB": 0, "highest_filled_orbital": {"eV": 0.94, "percent_on_the_guest": 8}, "lowest_empty_orbital": {"eV": 1.85, "percent_on_the_guest": 0}}}}}, "structure": {"host": {"relaxed_in": "r²SCAN+rVV10", "relaxed_by": "our DFT code", "cell": {"a": 3.17, "c": 12.494}, "sites": [["W", "2c", "1/3", "2/3", 0.25], ["S", "4f", "1/3", "2/3", 0.6249]], "starting_structure": "a measured one from the Crystallography Open Database"}, "defect_in_r²SCAN+rVV10": {"supercell_vectors_Å": [[9.511, 0.0, 0.0], [4.756, 8.237, 0.0], [0.0, 0.0, 12.494]], "the_16_nearest_atoms_from_the_guest_by_charge_Å": {"-1, not settled": [["S", -1.72, -0.99, 1.61], ["S", -1.73, -0.99, -1.61], ["S", 1.76, -0.99, -1.6], ["S", 1.76, -0.99, 1.6], ["S", 0.02, 2.03, -1.6], ["S", 0.02, 2.02, 1.6], ["W", -3.21, -0.01, 0.0], ["W", -1.62, -2.77, 0.0], ["W", 3.23, -0.01, 0.0], ["W", 1.66, -2.77, 0.0], ["W", 1.6, 2.81, 0.0], ["W", -1.57, 2.82, 0.0], ["S", 0.02, -3.63, -1.54], ["S", 0.03, -3.63, 1.54], ["S", -3.14, 1.85, -1.54], ["S", -3.14, 1.85, 1.55]], "-2": [["S", -1.72, -0.99, 1.62], ["S", -1.72, -0.99, -1.62], ["S", 1.75, -0.98, -1.62], ["S", 1.75, -0.98, 1.62], ["S", 0.02, 2.01, 1.62], ["S", 0.02, 2.02, -1.61], ["W", -1.62, -2.77, 0.0], ["W", -3.21, -0.01, 0.0], ["W", 1.65, -2.76, 0.0], ["W", -1.57, 2.81, 0.0], ["W", 3.23, -0.01, 0.0], ["W", 1.6, 2.81, 0.0], ["S", 0.02, -3.63, -1.54], ["S", 0.02, -3.63, 1.54], ["S", -3.14, 1.85, -1.54], ["S", -3.14, 1.85, 1.54]], "-3": [["S", -1.71, -0.98, 1.64], ["S", -1.71, -0.98, -1.64], ["S", 1.74, -0.98, -1.63], ["S", 1.74, -0.98, 1.63], ["S", 0.02, 2.0, 1.63], ["S", 0.02, 2.0, -1.63], ["W", 1.64, -2.76, 0.0], ["W", -1.62, -2.77, 0.0], ["W", -1.57, 2.8, 0.0], ["W", -3.22, -0.01, 0.0], ["W", 1.59, 2.81, 0.0], ["W", 3.23, -0.02, 0.0], ["S", 0.02, -3.64, -1.54], ["S", 0.02, -3.64, 1.54], ["S", -3.15, 1.85, 1.54], ["S", -3.15, 1.84, -1.54]]}}}, "notes": {"on all the methods": ["Charges from +1 to −3 were calculated, in a supercell of 54 atoms whose images lie 9.5 Å apart. There, at one mean-value k-point, away from Γ, VASP relaxed 42 defect structures with PBEsol, and then, with r²SCAN+rVV10, the best at each charge that the defect held. A relaxation stops, often at its first step in the second functional, once it is predicted to gain under 4 meV more in the first or 8 meV in the second (16 after its first step), and that gain is counted. One that runs out of steps may have up to 50 meV left. The size correction (after Kumagai and Oba) uses a static permittivity of 5.4 to 13.3 by axis. That correction takes the crystal as uniform, and served for the search's comparisons of sites, structures and spins in PBEsol and r²SCAN+rVV10, and for relaxation energies. For the formation energies and levels it was then replaced, in each functional and supercell, by a like correction for a Gaussian charge in a stack of dielectric slabs, one for each layer, with 0.8 Å of vacuum between them and the same overall permittivities. That includes a dipole across the nearest gap between layers, whose size was matched to the far atoms' potentials. None of the tests against measurements used the slabs. Of the structures in PBEsol, 20 began from random distortions, at charges of +1, 0, −1, −2 and −3. Where PBEsol left other forms near the best there, the lowest few were relaxed in r²SCAN+rVV10 too. That stage found no clearly lower state that is counted.", "This Y has its usual valence at a charge of −1, so at −3 the last electrons may be trapped on the host's atoms beside it.", "Only the nearest neighbours are listed, so longer bonds may be left out.", "Every value leaves out spin–orbit coupling, which in r²SCAN+rVV10 narrows the host's gap by 0.05 eV (4%).", "The host was relaxed with its symmetry kept. On a coarser k-mesh that both codes took, VASP's gap with the supercell's PAW files differs from our DFT code's in HSE06 by +0.033 eV (+2.1%), and in DD-RSH-CAM by +0.042 eV (+2.6%). The conduction-band bottom is set by our DFT code's gap, so depths below it from VASP's cells would change by as much against VASP's own.", "DD-RSH-CAM's share of exact exchange comes from the electronic permittivity in r²SCAN, and wasn't made self-consistent. Fitted to the screening in the random-phase approximation on r²SCAN's bands, its inverse range is 1.40 Å⁻¹.", "The search can still miss a lower structure. In 91 settled defects of a random sample, twelve further random starting structures at each charge that they held lowered the least energy at some Fermi level by over 0.1 eV in 11, in r²SCAN's first supercell. The median of those falls was 0.4 eV (17% of the gap), and the largest 1.9 eV. Counting unstable charges too, 27 of 424 states fell by over 0.1 eV. This record's values include no such further random structures.", "To scale any error here, 0.1 eV is 6.3% of this crystal's gap in HSE06. The tests and other runs of ours that the methods' notes cite mostly used earlier builds of the programs."], "on r²SCAN+rVV10": ["Aligned by the mean electrostatic potential, HSE06's valence-band top lies 0.25 eV below r²SCAN+rVV10's, and its conduction-band bottom 0.19 eV above r²SCAN+rVV10's, whose gap is 1.15 eV with the supercell's settings. Unless it is said below, a deep level stays put while those edges move, so its depth changes by that edge's shift.", "With r²SCAN+rVV10, VASP also relaxed the states that are stable or nearly so in a larger supercell, of 114 atoms whose images lie 13.8 Å apart, and corrected them likewise. That changed their energies by −0.35 eV at 0, −0.39 eV at −1, −0.29 eV at −2 and −0.24 eV at −3. In that cell they and the perfect crystal were last relaxed with four k-points in place of one, which by itself changed their energies by up to 0.02 eV. But at 0 the run with four can't be used, as it didn't finish, moved the far atoms too or brought one of the defect's levels into a band. So the energy there is less sure, and takes that change from the nearest charge that has its own. The results include those changes, while the structures are the first cell's. Any other charge takes the change of the nearest one that was repeated. Counting from the valence-band top, the first cell alone gave (0/−1) at 0.11 eV; (−1/−2) at 0.75 eV; (−2/−3) at 1.27 eV. A still larger cell might move the formation energy by up to as much again, either way.", "The level (0/−1) is shallow: no deeper state of its hole was found by a search that began in PBEsol, and a hydrogen-like model with a calculated band mass of 0.67 free-electron masses binds it by roughly 0.094 eV.", "At a charge of −1, it has 6 S at 2.57 Å, where W had 6 S at 2.41 Å. At a charge of −2, with one unpaired electron and 78% of the atoms' spin on six W and one Y, it has 6 S at 2.57 Å, where W had 6 S at 2.41 Å. At a charge of −3, it has 6 S at 2.58 Å, where W had 6 S at 2.41 Å.", "Each layer's mean position in its plane was held, since in a supercell one defect can make whole layers slide, as it couldn't in a large crystal. The spin isn't settled, since in the first supercell, with two unpaired electrons the charge of −1 lies only about 0.11 eV higher than with none. That near the conduction-band bottom, and at so high a charge, (−2/−3) may not lie in the gap at all, given the error of the correction for the cell's size.", "With the Fermi level at the valence-band top, the formation energy is 4.50 eV at a charge of +1. By these runs that charge is never stable, and in a larger cell the defect may not keep it.", "Where Y has a partly filled d shell, its levels are less sure, since r²SCAN misplaces such a shell.", "The chemical potentials rest on energies at 0 K in r²SCAN+rVV10, by our DFT code, of the elements, the host and any competing phases, each relaxed within its symmetry and searched for lower magnetic states in small cells. Those phases were picked from lists of known and predicted crystals by earlier calculations and learned potentials' estimates, so one may have been missed. Unmeasured cells that seem to be only the host with a little of the guest weren't counted.", "The potentials depend on a compound of which our lists have no measured structure. If it isn't really so stable, the defect would usually cost less."], "on HSE06": ["Our DFT code then relaxed the perfect cell and seven of the defect's structures in HSE06, on the same lattice but without dispersion forces. The perfect cell's atoms moved by up to 0.01 Å, which gained 0.04 eV, and the defect's structures were given the same moves beforehand. The valence-band top and the gap of 1.59 eV are HSE06's by our DFT code for the crystal's own cell, whose atoms were relaxed likewise, but on a k-mesh and with its symmetry kept. That widened the gap by 0.01 eV.", "At each structure's end our DFT code searched for a lower electronic state, with the net spin free. The atoms were held in that search, so it can miss a state that is lower only once they have moved. For the states that count it found none more than 0.03 eV lower.", "With r²SCAN+rVV10, VASP also relaxed the states that are stable or nearly so in a larger supercell, of 114 atoms whose images lie 13.8 Å apart, and corrected them likewise. That changed their energies by −0.35 eV at 0, −0.39 eV at −1, −0.29 eV at −2 and −0.24 eV at −3. In that cell they and the perfect crystal were last relaxed with four k-points in place of one, which by itself changed their energies by up to 0.02 eV. But at 0 the run with four can't be used, as it didn't finish, moved the far atoms too or brought one of the defect's levels into a band. So the energy there is less sure, and takes that change from the nearest charge that has its own. HSE06 wasn't run in that cell, and its energies at those charges are given the same changes. Any other charge takes the change of the nearest one that was repeated.", "As the Fermi level rises through the gap, the defect's charge goes from 0 to −1, then −2, then −3. (0/−1) is shallow: no deeper state of its hole was found, and a hydrogen-like model with a calculated band mass of 0.67 free-electron masses binds it by roughly 0.094 eV. (−1/−2) lies 0.71 eV above the valence-band top and 0.88 eV below the conduction-band bottom. (−2/−3) lies 1.19 eV above the valence-band top and 0.40 eV below the conduction-band bottom. No positive state was found to be stable in the gap (though the crossing (+1/−1) lies only 0.25 eV inside the valence band).", "Counting from the valence-band top, the study from r²SCAN+rVV10's energies, in HSE06's gap of 1.58 eV on r²SCAN's structure, has (0/−1) shallow, about 0.094 eV from the valence-band top by a hydrogen-like model; (−1/−2) at 0.84 eV; (−2/−3) at 1.32 eV.", "At a charge of −1, it has 6 S at 2.57 Å, where W had 6 S at 2.40 Å. At a charge of −2, with one unpaired electron and 65% of the atoms' spin on six W and one Y, it has 6 S at 2.57 Å, where W had 6 S at 2.40 Å. At a charge of −3, it has 6 S at 2.57 Å, where W had 6 S at 2.40 Å.", "The defect's own relaxation in HSE06 gained 0.01 eV at +1, 0.01 eV at 0, 0.00 eV at −1, 0.00 eV at −2 and 0.00 eV at −3.", "Each layer's mean position in its plane was held, since in a supercell one defect can make whole layers slide, as it couldn't in a large crystal.", "A shallow level's depth isn't the hybrid's own, since the model takes the mass and permittivity that the study in r²SCAN used."], "on DD-RSH-CAM": ["Our DFT code then relaxed the perfect cell and seven of the defect's structures in DD-RSH-CAM, on the same lattice but without dispersion forces. The perfect cell's atoms moved by up to 0.01 Å, which gained 0.03 eV, and the defect's structures were given the same moves beforehand. The valence-band top and the gap of 1.62 eV are DD-RSH-CAM's by our DFT code for the crystal's own cell, whose atoms were relaxed likewise, but on a k-mesh and with its symmetry kept. That widened the gap by 0.01 eV. DD-RSH-CAM's share of exact exchange falls from 100% at short range to 9% at long range, which is the inverse of the crystal's electronic permittivity, and is half way between at 0.3 Å. Where a band edge is made of d levels whose shell isn't full, DD-RSH-CAM's gap can be far too wide: by 1 to 3 eV in the monoxides from MnO to NiO (Liu et al., 2020, J. Phys.: Condens. Matter 32, 015502). In our tests it is 0.7 eV too wide in TiO₂, whose shell is empty, and in LiCoO₂, whose cobalt has no moment, it is 6.5 eV where HSE06 gives 4.2.", "At each structure's end our DFT code searched for a lower electronic state, with the net spin free. The atoms were held in that search, so it can miss a state that is lower only once they have moved. For the states that count it found none more than 0.03 eV lower.", "With r²SCAN+rVV10, VASP also relaxed the states that are stable or nearly so in a larger supercell, of 114 atoms whose images lie 13.8 Å apart, and corrected them likewise. That changed their energies by −0.35 eV at 0, −0.39 eV at −1, −0.29 eV at −2 and −0.24 eV at −3. In that cell they and the perfect crystal were last relaxed with four k-points in place of one, which by itself changed their energies by up to 0.02 eV. But at 0 the run with four can't be used, as it didn't finish, moved the far atoms too or brought one of the defect's levels into a band. So the energy there is less sure, and takes that change from the nearest charge that has its own. DD-RSH-CAM wasn't run in that cell, and its energies at those charges are given the same changes. Any other charge takes the change of the nearest one that was repeated.", "As the Fermi level rises through the gap, the defect's charge goes from 0 to −1, then −2, then −3. (0/−1) is shallow: no deeper state of its hole was found, and a hydrogen-like model with a calculated band mass of 0.67 free-electron masses binds it by roughly 0.094 eV. (−1/−2) lies 0.75 eV above the valence-band top and 0.87 eV below the conduction-band bottom. (−2/−3) lies 1.25 eV above the valence-band top and 0.37 eV below the conduction-band bottom. No positive state was found to be stable in the gap (though the crossing (+1/−1) lies only 0.18 eV inside the valence band).", "Counting from the valence-band top, the study from r²SCAN+rVV10's energies, in HSE06's gap of 1.6 eV, has (0/−1) shallow, about 0.094 eV from the valence-band top by a hydrogen-like model; (−1/−2) at 0.84 eV; (−2/−3) at 1.32 eV. That puts (−1/−2) 0.74 eV and (−2/−3) 0.26 eV below HSE06's conduction-band bottom.", "At a charge of −1, it has 6 S at 2.57 Å, where W had 6 S at 2.40 Å. At a charge of −2, with one unpaired electron and 65% of the atoms' spin on six W and one Y, it has 6 S at 2.57 Å, where W had 6 S at 2.40 Å. At a charge of −3, it has 6 S at 2.57 Å, where W had 6 S at 2.40 Å.", "The defect's own relaxation in DD-RSH-CAM gained 0.01 eV at +1, 0.01 eV at 0, 0.00 eV at −1, 0.00 eV at −2 and 0.00 eV at −3.", "Each layer's mean position in its plane was held, since in a supercell one defect can make whole layers slide, as it couldn't in a large crystal.", "A shallow level's depth isn't the hybrid's own, since the model takes the mass and permittivity that the study in r²SCAN used."]}, "run_times": ["HSE06 single point, with a search for lower states, in our DFT code (54 atoms): 15 s on one H200.", "HSE06 relaxation, with a search for lower states, in our DFT code, 8 runs (54 atoms): 11 to 44 s each on one H200.", "HSE06 band edges of the host in our DFT code (6 atoms): 5 s on 16 vCPUs (AMD EPYC).", "HSE06 relaxation of the host's own cell in our DFT code (6 atoms): 15 s on 8 vCPUs (AMD EPYC).", "HSE06 band edges of the host in our DFT code (6 atoms): 19 s on 8 vCPUs (AMD EPYC).", "DD-RSH-CAM single point, with a search for lower states, in our DFT code (54 atoms): 42 s on one H200.", "DD-RSH-CAM relaxation, with a search for lower states, in our DFT code, 8 runs (54 atoms): 20 to 66 s each on one H200.", "DD-RSH-CAM band edges of the host in our DFT code (6 atoms): 8 s on 16 vCPUs (AMD EPYC).", "DD-RSH-CAM relaxation of the host's own cell in our DFT code (6 atoms): 13 s on 8 vCPUs (AMD EPYC).", "DD-RSH-CAM band edges of the host in our DFT code (6 atoms): 12 s on 8 vCPUs (AMD EPYC).", "HSE06 single point of a reference in our DFT code, 2 runs (1 to 2 atoms): 14 to 48 s each on 8 vCPUs (AMD EPYC, Intel Xeon).", "r²SCAN+rVV10 single point, with a search for lower states, in our DFT code, 4 runs (54 atoms): 33 to 186 s each on 8 vCPUs (Intel Xeon).", "r²SCAN+rVV10 single point of a reference in our DFT code, 2 runs (1 to 2 atoms): 5 to 9 s each on 8 vCPUs (Intel Xeon).", "G₀W₀ of the host in our DFT code (6 atoms): 26 s on 16 vCPUs (Intel Xeon).", "G₀W₀ of a doped supercell in our DFT code, 2 runs (54 atoms): 52 to 291 s each on 16 vCPUs (Intel Xeon)."]}